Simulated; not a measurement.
{"formula": "MnCoGa2", "space_group": "P4/mmm", "property": "surface energy and work function", "of": {"face": "(0 0 1)", "termination": "half a plane of Mn, with Ga at 1.78 Å beneath it as cut"}, "method": {"name": "r²SCAN on a slab", "program": "dft", "known_error": "In our r²SCAN tests on four faces of Fe and Ni, work functions were 0.25 to 1.0 eV too low, and Fe's mean surface energy matched measurement; other magnets' are untested."}, "notes": ["The slab was started in the crystal's magnetic order, and no other was tried at the face.", "The surface stress is rough: in our test on one face of a metal, it went from 0.8 to 1.9 N/m with the mesh and the thickness.", "The moments are sizes, for each element's outermost atoms, however deep those lie. Each is within a sphere whose radius is about 0.4 of its atom's shortest bond, so a change in that bond at the face changes the value by that alone.", "The cut leaves half of one plane on each side, and a face that ends in a whole plane can have very different values.", "The cut breaks 50.7 Mn–Ga (2.67 Å) and 12.7 Mn–Mn (2.81 Å) bonds per nm², for the two new faces together.", "The slab is bare and stoichiometric. A learned potential (PET-OMat) chose its cut and starting positions, from which r²SCAN relaxed it. A reconstruction may have been missed, and no other thickness was tried.", "The remaining notes are on the crystal's structure and ground state.", "r²SCAN puts the magnetic metals Cr, Fe and Co too low in energy beside many of their compounds, so one that has been made can seem unstable, most of all where that element is among its competing phases.", "r²SCAN can give a metal moments that are too large, or that the real one lacks, and can choose the wrong order."], "values": {"surface_energy_J_per_m2": 1.6, "work_function_eV": 3.79, "tensile_surface_stress_averaged_over_directions_N_per_m": -0.9, "outer_atoms_move_out_from_slab_middle_A": {"Mn": -0.17}, "moment_within_spheres_of_topmost_atoms_μB": {"Mn": 4.02, "Co": 0.69}, "their_moment_within_spheres_in_the_crystal_μB": {"Mn": 3.32, "Co": 0.7}}, "structure": {"cell": {"a": 2.808, "c": 6.494}, "sites": [["Mn", "1a", 0, 0, 0], ["Co", "1b", 0, 0, 0.5], ["Ga", "2h", 0.5, 0.5, 0.2746]], "relaxed_in": "r²SCAN", "starting_structure": "a calculated one from the Alexandria database", "slab": {"atoms": 16, "thickness_A": 13.0, "surface_cell": {"a": 2.81, "b": 5.62, "gamma": 90.0}}}, "ground_state": {"method": "r²SCAN", "program": "dft", "energy_above_hull_meV_per_atom": 49, "magnetic_order": "ferrimagnetic"}, "notes_on_the_results": {"notes": ["Another cut of this face gives 1.62 J/m², as the mean of its two sides."]}, "run_times": {"this_property": ["The learned potential PET-OMat, first guess at the structure, which DFT may not use (4 atoms): 10 s on 4 vCPUs (AMD EPYC).", "The learned potential PET-OMat, screening and relaxations of candidate slabs, 3 runs (at most 96 atoms): from 19 s (1 face) to 88 s (14 faces) on 16 vCPUs (Intel Xeon), summing to 2.3 min.", "r²SCAN relaxation in a fixed cell, 6 runs (spin-polarised, cell with vacuum): from 19 s (8 atoms, 169 k-points, 4 steps) to 69 s (20 atoms, 65 k-points, 7 steps) on 16 vCPUs (AMD EPYC), summing to 4.5 min.", "r²SCAN single point, 6 runs (spin-polarised): from 23 s (8 atoms, 2,000 k-points) to 60 s (16 atoms, 180 k-points, cell with vacuum) on 16 vCPUs (AMD EPYC), summing to 4.8 min.", "r²SCAN single point, 4 runs (spin-polarised): from 35 s (4 atoms, 4,000 k-points) to 89 s (4 atoms, 4,340 k-points) on 4 vCPUs (AMD EPYC), summing to 3.9 min.", "Together these used 3.3 vCPU-hours.", "These runs were for 6 cuts of its faces together."]}}